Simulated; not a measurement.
{"series": "on several surfaces: first AlMe₂(OiPr) monomer binds at X–H and loses Me as CH₄; and in this step H₂O replaces the grafted group's Me with OH, releasing CH₄", "what_changes": "the surface", "about": "These values are gathered from the members' own records, and the series may have further members that aren't given here. A pair of members is compared in the methods that have both. The methods disagree on it if two put it in opposite orders, each by more than any stated margin, and it's otherwise too close to tell if one is within that margin. Signs are counted likewise. A percentage is null where the mean size is within the margin. Agreement between methods doesn't show that they're right.", "quantities": [{"quantity": "the barrier from the lowest earlier minimum on the surface to the saddle, in eV", "methods_and_checks": [{"for": ["amorphous InGaZnO₄ with 6.9 OH per nm²", "amorphous Ta₂O₅ with 4.7 OH per nm²", "hydroxylated hexagonal La₂O₃(0001), with 10.0 OH per nm²", "hydroxylated monoclinic HfO₂(-111), with 2.3 terminal OH and 2.3 bridging OH per nm²", "hydroxylated α-Al₂O₃(0001), with 15.3 bridging OH per nm²"], "about": "Plane-wave PAW DFT on slabs in the DFT code, with no zero-point terms. A learned potential proposed the structures, r²SCAN+rVV10 converged them, and any other method is a single point on those. This sort of step missed our check against measurements. Against 4 measured apparent activation energies, of silanes with silica's OH and of water with Al–CH₃, with zero-point terms added, r²SCAN+rVV10 was off by 0.27 eV on average (31% of their mean size), and too low in 2. On the same structures the error was 0.26 eV (30%) in HSE06-D3(BJ), 0.28 eV (33%) in rev-vdW-DF2, 0.48 eV (56%) in RPBE. Of 5 differences over 0.3 eV between those cases, r²SCAN+rVV10 had the right sign in 3, and was off by 0.45 eV (55%) on average. One reference was measured in supercritical CO₂, and one is our slope through two measured rates. No barrier of a metal precursor, or on a nitride, was checked. As a rough test of energies, one molecule's ligand exchanges in r²SCAN+rVV10 released this share of a whole cycle's measured heat, which includes the film's condensation: 72% for Al₂O₃. RPBE has no dispersion term, so can put a state that dispersion binds, as it does a large adsorbed molecule, far too high. The methods' agreement is therefore also counted without it."}, {"for": ["α-cristobalite SiO₂(101) with 4.9 single silanols per nm²"], "about": "Plane-wave PAW DFT on slabs in the DFT code, with no zero-point terms. A learned potential proposed the structures, r²SCAN+rVV10 converged them, and any other method is a single point on those. This sort of step missed our check against measurements. Against 4 measured apparent activation energies, of silanes with silica's OH and of water with Al–CH₃, with zero-point terms added, r²SCAN+rVV10 was off by 0.27 eV on average (31% of their mean size), and too low in 2. On the same structures the error was 0.26 eV (30%) in HSE06-D3(BJ), 0.28 eV (33%) in rev-vdW-DF2, 0.48 eV (56%) in RPBE. Of 5 differences over 0.3 eV between those cases, r²SCAN+rVV10 had the right sign in 3, and was off by 0.45 eV (55%) on average. One reference was measured in supercritical CO₂, and one is our slope through two measured rates. No barrier of a metal precursor, or on a nitride, was checked. As a rough test of energies, one molecule's ligand exchanges in r²SCAN+rVV10 released this share of a whole cycle's measured heat, which includes the film's condensation: 72% for Al₂O₃. RPBE has no dispersion term, so can put a state that dispersion binds, as it does a large adsorbed molecule, far too high. The methods' agreement is therefore also counted without it. A value “on a cluster” is a hybrid's on the slab, corrected to the named method on a cluster that is cut from it, and so isn't independent of that hybrid's."}], "members": [{"member": "amorphous InGaZnO₄ with 6.9 OH per nm²", "note": "It lies at whichever site of one amorphous patch its own search chose, so a difference from another member can be that of their sites.", "r²SCAN+rVV10": 1.29, "HSE06-D3(BJ)": 1.35, "rev-vdW-DF2": 1.28, "RPBE": 1.09, "ωB97M-V": 1.43}, {"member": "amorphous Ta₂O₅ with 4.7 OH per nm²", "note": "It lies at whichever site of one amorphous patch its own search chose, so a difference from another member can be that of their sites.", "r²SCAN+rVV10": 0.93, "HSE06-D3(BJ)": 1.03, "rev-vdW-DF2": 0.96, "RPBE": 0.85, "ωB97M-V": 1.06}, {"member": "hydroxylated hexagonal La₂O₃(0001), with 10.0 OH per nm²", "r²SCAN+rVV10": 1.1, "HSE06-D3(BJ)": 1.22, "rev-vdW-DF2": 1.12, "RPBE": 1.11, "ωB97M-V": 1.26}, {"member": "hydroxylated monoclinic HfO₂(-111), with 2.3 terminal OH and 2.3 bridging OH per nm²", "note": "Its own record lists a doubt. It counts from the gas bound at another site.", "r²SCAN+rVV10": 1.76, "HSE06-D3(BJ)": 1.81, "rev-vdW-DF2": 1.74, "RPBE": 1.87, "ωB97M-V": 1.95}, {"member": "hydroxylated α-Al₂O₃(0001), with 15.3 bridging OH per nm²", "r²SCAN+rVV10": 0.72, "HSE06-D3(BJ)": 0.82, "rev-vdW-DF2": 0.78, "RPBE": 0.8, "ωB97M-V": 0.85}, {"member": "α-cristobalite SiO₂(101) with 4.9 single silanols per nm²", "note": "Its own record lists a doubt.", "r²SCAN+rVV10": 1.22, "CCSD(T) on a cluster": 1.35, "HSE06-D3(BJ)": 1.31, "rev-vdW-DF2": 1.23, "RPBE": 1.19, "ωB97M-V": 1.29}], "agreement": {"margin": 0.03, "all methods but RPBE and CCSD(T) on a cluster": {"on_each_member's_sign": {"agree": 6, "disagree": 0}, "on_each_pair's_order": {"agree": 14, "disagree": 0, "too_close_to_tell": 1}}, "all methods": {"on_each_member's_sign": {"agree": 6, "disagree": 0}, "on_each_pair's_order": {"agree": 12, "disagree": 1, "too_close_to_tell": 2}}, "HSE06-D3(BJ) against r²SCAN+rVV10": {"on_each_member's_sign": {"agree": 6, "disagree": 0}, "on_each_pair's_order": {"agree": 15, "disagree": 0}, "mean_difference": 0.0867, "mean_absolute_difference_as_percent_of_the_mean_size": 7.4, "mean_absolute_difference_in_changes_between_members_as_percent_of_their_mean_size": 7.5}, "rev-vdW-DF2 against r²SCAN+rVV10": {"on_each_member's_sign": {"agree": 6, "disagree": 0}, "on_each_pair's_order": {"agree": 15, "disagree": 0}, "mean_difference": 0.015, "mean_absolute_difference_as_percent_of_the_mean_size": 2.1, "mean_absolute_difference_in_changes_between_members_as_percent_of_their_mean_size": 8.3}, "ωB97M-V against r²SCAN+rVV10": {"on_each_member's_sign": {"agree": 6, "disagree": 0}, "on_each_pair's_order": {"agree": 14, "disagree": 0, "too_close_to_tell": 1}, "mean_difference": 0.137, "mean_absolute_difference_as_percent_of_the_mean_size": 11.7, "mean_absolute_difference_in_changes_between_members_as_percent_of_their_mean_size": 10.9}, "RPBE against r²SCAN+rVV10": {"on_each_member's_sign": {"agree": 6, "disagree": 0}, "on_each_pair's_order": {"agree": 13, "disagree": 1, "too_close_to_tell": 1}, "mean_difference": -0.0183, "mean_absolute_difference_as_percent_of_the_mean_size": 7.3, "mean_absolute_difference_in_changes_between_members_as_percent_of_their_mean_size": 32.3}}}, {"quantity": "the largest rise on the whole way from the reactants to the products, any desorption included, in eV", "methods_and_checks": [{"for": ["amorphous InGaZnO₄ with 6.9 OH per nm²", "amorphous Ta₂O₅ with 4.7 OH per nm²", "hydroxylated hexagonal La₂O₃(0001), with 10.0 OH per nm²", "hydroxylated monoclinic HfO₂(-111), with 2.3 terminal OH and 2.3 bridging OH per nm²", "hydroxylated α-Al₂O₃(0001), with 15.3 bridging OH per nm²"], "about": "Plane-wave PAW DFT on slabs in the DFT code, with no zero-point terms. A learned potential proposed the structures, r²SCAN+rVV10 converged them, and any other method is a single point on those. This sort of step missed our check against measurements. Against 4 measured apparent activation energies, of silanes with silica's OH and of water with Al–CH₃, with zero-point terms added, r²SCAN+rVV10 was off by 0.27 eV on average (31% of their mean size), and too low in 2. On the same structures the error was 0.26 eV (30%) in HSE06-D3(BJ), 0.28 eV (33%) in rev-vdW-DF2, 0.48 eV (56%) in RPBE. Of 5 differences over 0.3 eV between those cases, r²SCAN+rVV10 had the right sign in 3, and was off by 0.45 eV (55%) on average. One reference was measured in supercritical CO₂, and one is our slope through two measured rates. No barrier of a metal precursor, or on a nitride, was checked. As a rough test of energies, one molecule's ligand exchanges in r²SCAN+rVV10 released this share of a whole cycle's measured heat, which includes the film's condensation: 72% for Al₂O₃. RPBE has no dispersion term, so can put a state that dispersion binds, as it does a large adsorbed molecule, far too high. The methods' agreement is therefore also counted without it."}, {"for": ["α-cristobalite SiO₂(101) with 4.9 single silanols per nm²"], "about": "Plane-wave PAW DFT on slabs in the DFT code, with no zero-point terms. A learned potential proposed the structures, r²SCAN+rVV10 converged them, and any other method is a single point on those. This sort of step missed our check against measurements. Against 4 measured apparent activation energies, of silanes with silica's OH and of water with Al–CH₃, with zero-point terms added, r²SCAN+rVV10 was off by 0.27 eV on average (31% of their mean size), and too low in 2. On the same structures the error was 0.26 eV (30%) in HSE06-D3(BJ), 0.28 eV (33%) in rev-vdW-DF2, 0.48 eV (56%) in RPBE. Of 5 differences over 0.3 eV between those cases, r²SCAN+rVV10 had the right sign in 3, and was off by 0.45 eV (55%) on average. One reference was measured in supercritical CO₂, and one is our slope through two measured rates. No barrier of a metal precursor, or on a nitride, was checked. As a rough test of energies, one molecule's ligand exchanges in r²SCAN+rVV10 released this share of a whole cycle's measured heat, which includes the film's condensation: 72% for Al₂O₃. RPBE has no dispersion term, so can put a state that dispersion binds, as it does a large adsorbed molecule, far too high. The methods' agreement is therefore also counted without it. A value “on a cluster” is a hybrid's on the slab, corrected to the named method on a cluster that is cut from it, and so isn't independent of that hybrid's."}], "members": [{"member": "amorphous InGaZnO₄ with 6.9 OH per nm²", "note": "It lies at whichever site of one amorphous patch its own search chose, so a difference from another member can be that of their sites.", "r²SCAN+rVV10": 1.29, "HSE06-D3(BJ)": 1.35, "rev-vdW-DF2": 1.28, "RPBE": 1.09, "ωB97M-V": 1.43}, {"member": "amorphous Ta₂O₅ with 4.7 OH per nm²", "note": "It lies at whichever site of one amorphous patch its own search chose, so a difference from another member can be that of their sites.", "r²SCAN+rVV10": 0.93, "HSE06-D3(BJ)": 1.03, "rev-vdW-DF2": 0.96, "RPBE": 0.85, "ωB97M-V": 1.06}, {"member": "hydroxylated hexagonal La₂O₃(0001), with 10.0 OH per nm²", "r²SCAN+rVV10": 1.1, "HSE06-D3(BJ)": 1.22, "rev-vdW-DF2": 1.12, "RPBE": 1.11, "ωB97M-V": 1.26}, {"member": "hydroxylated monoclinic HfO₂(-111), with 2.3 terminal OH and 2.3 bridging OH per nm²", "note": "Its own record lists a doubt. It counts from the gas bound at another site.", "r²SCAN+rVV10": 1.76, "HSE06-D3(BJ)": 1.81, "rev-vdW-DF2": 1.74, "RPBE": 1.87, "ωB97M-V": 1.95}, {"member": "hydroxylated α-Al₂O₃(0001), with 15.3 bridging OH per nm²", "r²SCAN+rVV10": 0.72, "HSE06-D3(BJ)": 0.82, "rev-vdW-DF2": 0.78, "RPBE": 0.8, "ωB97M-V": 0.85}, {"member": "α-cristobalite SiO₂(101) with 4.9 single silanols per nm²", "note": "Its own record lists a doubt.", "r²SCAN+rVV10": 1.22, "CCSD(T) on a cluster": 1.35, "HSE06-D3(BJ)": 1.31, "rev-vdW-DF2": 1.23, "RPBE": 1.19, "ωB97M-V": 1.29}], "agreement": {"margin": 0.03, "all methods but RPBE and CCSD(T) on a cluster": {"on_each_member's_sign": {"agree": 6, "disagree": 0}, "on_each_pair's_order": {"agree": 14, "disagree": 0, "too_close_to_tell": 1}}, "all methods": {"on_each_member's_sign": {"agree": 6, "disagree": 0}, "on_each_pair's_order": {"agree": 12, "disagree": 1, "too_close_to_tell": 2}}, "HSE06-D3(BJ) against r²SCAN+rVV10": {"on_each_member's_sign": {"agree": 6, "disagree": 0}, "on_each_pair's_order": {"agree": 15, "disagree": 0}, "mean_difference": 0.0867, "mean_absolute_difference_as_percent_of_the_mean_size": 7.4, "mean_absolute_difference_in_changes_between_members_as_percent_of_their_mean_size": 7.5}, "rev-vdW-DF2 against r²SCAN+rVV10": {"on_each_member's_sign": {"agree": 6, "disagree": 0}, "on_each_pair's_order": {"agree": 15, "disagree": 0}, "mean_difference": 0.015, "mean_absolute_difference_as_percent_of_the_mean_size": 2.1, "mean_absolute_difference_in_changes_between_members_as_percent_of_their_mean_size": 8.3}, "ωB97M-V against r²SCAN+rVV10": {"on_each_member's_sign": {"agree": 6, "disagree": 0}, "on_each_pair's_order": {"agree": 14, "disagree": 0, "too_close_to_tell": 1}, "mean_difference": 0.137, "mean_absolute_difference_as_percent_of_the_mean_size": 11.7, "mean_absolute_difference_in_changes_between_members_as_percent_of_their_mean_size": 10.9}, "RPBE against r²SCAN+rVV10": {"on_each_member's_sign": {"agree": 6, "disagree": 0}, "on_each_pair's_order": {"agree": 13, "disagree": 1, "too_close_to_tell": 1}, "mean_difference": -0.0183, "mean_absolute_difference_as_percent_of_the_mean_size": 7.3, "mean_absolute_difference_in_changes_between_members_as_percent_of_their_mean_size": 32.3}}}, {"quantity": "the saddle's energy from the gas, in eV", "methods_and_checks": [{"for": ["amorphous InGaZnO₄ with 6.9 OH per nm²", "amorphous Ta₂O₅ with 4.7 OH per nm²", "hydroxylated hexagonal La₂O₃(0001), with 10.0 OH per nm²", "hydroxylated monoclinic HfO₂(-111), with 2.3 terminal OH and 2.3 bridging OH per nm²", "hydroxylated α-Al₂O₃(0001), with 15.3 bridging OH per nm²"], "about": "Plane-wave PAW DFT on slabs in the DFT code, with no zero-point terms. A learned potential proposed the structures, r²SCAN+rVV10 converged them, and any other method is a single point on those. This sort of step missed our check against measurements. Against 4 measured apparent activation energies, of silanes with silica's OH and of water with Al–CH₃, with zero-point terms added, r²SCAN+rVV10 was off by 0.27 eV on average (31% of their mean size), and too low in 2. On the same structures the error was 0.26 eV (30%) in HSE06-D3(BJ), 0.28 eV (33%) in rev-vdW-DF2, 0.48 eV (56%) in RPBE. Of 5 differences over 0.3 eV between those cases, r²SCAN+rVV10 had the right sign in 3, and was off by 0.45 eV (55%) on average. One reference was measured in supercritical CO₂, and one is our slope through two measured rates. No barrier of a metal precursor, or on a nitride, was checked. As a rough test of energies, one molecule's ligand exchanges in r²SCAN+rVV10 released this share of a whole cycle's measured heat, which includes the film's condensation: 72% for Al₂O₃. RPBE has no dispersion term, so can put a state that dispersion binds, as it does a large adsorbed molecule, far too high. The methods' agreement is therefore also counted without it."}, {"for": ["α-cristobalite SiO₂(101) with 4.9 single silanols per nm²"], "about": "Plane-wave PAW DFT on slabs in the DFT code, with no zero-point terms. A learned potential proposed the structures, r²SCAN+rVV10 converged them, and any other method is a single point on those. This sort of step missed our check against measurements. Against 4 measured apparent activation energies, of silanes with silica's OH and of water with Al–CH₃, with zero-point terms added, r²SCAN+rVV10 was off by 0.27 eV on average (31% of their mean size), and too low in 2. On the same structures the error was 0.26 eV (30%) in HSE06-D3(BJ), 0.28 eV (33%) in rev-vdW-DF2, 0.48 eV (56%) in RPBE. Of 5 differences over 0.3 eV between those cases, r²SCAN+rVV10 had the right sign in 3, and was off by 0.45 eV (55%) on average. One reference was measured in supercritical CO₂, and one is our slope through two measured rates. No barrier of a metal precursor, or on a nitride, was checked. As a rough test of energies, one molecule's ligand exchanges in r²SCAN+rVV10 released this share of a whole cycle's measured heat, which includes the film's condensation: 72% for Al₂O₃. RPBE has no dispersion term, so can put a state that dispersion binds, as it does a large adsorbed molecule, far too high. The methods' agreement is therefore also counted without it. A value “on a cluster” is a hybrid's on the slab, corrected to the named method on a cluster that is cut from it, and so isn't independent of that hybrid's."}], "members": [{"member": "amorphous InGaZnO₄ with 6.9 OH per nm²", "note": "It lies at whichever site of one amorphous patch its own search chose, so a difference from another member can be that of their sites.", "r²SCAN+rVV10": 0.37, "HSE06-D3(BJ)": 0.5, "rev-vdW-DF2": 0.47, "RPBE": 0.85, "ωB97M-V": 0.57}, {"member": "amorphous Ta₂O₅ with 4.7 OH per nm²", "note": "It lies at whichever site of one amorphous patch its own search chose, so a difference from another member can be that of their sites.", "r²SCAN+rVV10": 0.18, "HSE06-D3(BJ)": 0.28, "rev-vdW-DF2": 0.26, "RPBE": 0.56, "ωB97M-V": 0.43}, {"member": "hydroxylated hexagonal La₂O₃(0001), with 10.0 OH per nm²", "r²SCAN+rVV10": 0.3, "HSE06-D3(BJ)": 0.46, "rev-vdW-DF2": 0.43, "RPBE": 0.98, "ωB97M-V": 0.56}, {"member": "hydroxylated monoclinic HfO₂(-111), with 2.3 terminal OH and 2.3 bridging OH per nm²", "note": "Its own record lists a doubt.", "r²SCAN+rVV10": 0.34, "HSE06-D3(BJ)": 0.49, "rev-vdW-DF2": 0.49, "RPBE": 1.18, "ωB97M-V": 0.56}, {"member": "hydroxylated α-Al₂O₃(0001), with 15.3 bridging OH per nm²", "r²SCAN+rVV10": -0.12, "HSE06-D3(BJ)": 0.05, "rev-vdW-DF2": 0.01, "RPBE": 0.57, "ωB97M-V": 0.07}, {"member": "α-cristobalite SiO₂(101) with 4.9 single silanols per nm²", "note": "Its own record lists a doubt.", "r²SCAN+rVV10": 0.29, "CCSD(T) on a cluster": 0.55, "HSE06-D3(BJ)": 0.42, "rev-vdW-DF2": 0.38, "RPBE": 0.72, "ωB97M-V": 0.48}], "agreement": {"margin": 0.03, "all methods but RPBE and CCSD(T) on a cluster": {"on_each_member's_sign": {"agree": 5, "disagree": 1}, "on_each_pair's_order": {"agree": 11, "disagree": 0, "too_close_to_tell": 4}}, "all methods": {"on_each_member's_sign": {"agree": 5, "disagree": 1}, "on_each_pair's_order": {"agree": 10, "disagree": 1, "too_close_to_tell": 4}}, "HSE06-D3(BJ) against r²SCAN+rVV10": {"on_each_member's_sign": {"agree": 5, "disagree": 1}, "on_each_pair's_order": {"agree": 12, "disagree": 0, "too_close_to_tell": 3}, "mean_difference": 0.14, "mean_absolute_difference_as_percent_of_the_mean_size": 52.5, "mean_absolute_difference_in_changes_between_members_as_percent_of_their_mean_size": 15.6}, "rev-vdW-DF2 against r²SCAN+rVV10": {"on_each_member's_sign": {"agree": 5, "disagree": 0, "too_close_to_tell": 1}, "on_each_pair's_order": {"agree": 13, "disagree": 0, "too_close_to_tell": 2}, "mean_difference": 0.113, "mean_absolute_difference_as_percent_of_the_mean_size": 42.5, "mean_absolute_difference_in_changes_between_members_as_percent_of_their_mean_size": 17.0}, "ωB97M-V against r²SCAN+rVV10": {"on_each_member's_sign": {"agree": 5, "disagree": 1}, "on_each_pair's_order": {"agree": 11, "disagree": 0, "too_close_to_tell": 4}, "mean_difference": 0.218, "mean_absolute_difference_as_percent_of_the_mean_size": 81.9, "mean_absolute_difference_in_changes_between_members_as_percent_of_their_mean_size": 18.7}, "RPBE against r²SCAN+rVV10": {"on_each_member's_sign": {"agree": 5, "disagree": 1}, "on_each_pair's_order": {"agree": 11, "disagree": 1, "too_close_to_tell": 3}, "mean_difference": 0.583, "mean_absolute_difference_as_percent_of_the_mean_size": 218.8, "mean_absolute_difference_in_changes_between_members_as_percent_of_their_mean_size": 111.6}}}, {"quantity": "the adsorption energy, in eV", "methods_and_checks": [{"for": ["amorphous InGaZnO₄ with 6.9 OH per nm²", "amorphous Ta₂O₅ with 4.7 OH per nm²", "hydroxylated hexagonal La₂O₃(0001), with 10.0 OH per nm²", "hydroxylated monoclinic HfO₂(-111), with 2.3 terminal OH and 2.3 bridging OH per nm²", "hydroxylated α-Al₂O₃(0001), with 15.3 bridging OH per nm²"], "about": "Plane-wave PAW DFT on slabs in the DFT code, with no zero-point terms. A learned potential proposed the structures, r²SCAN+rVV10 converged them, and any other method is a single point on those. This sort of step missed our check against measurements. Against 4 measured apparent activation energies, of silanes with silica's OH and of water with Al–CH₃, with zero-point terms added, r²SCAN+rVV10 was off by 0.27 eV on average (31% of their mean size), and too low in 2. On the same structures the error was 0.26 eV (30%) in HSE06-D3(BJ), 0.28 eV (33%) in rev-vdW-DF2, 0.48 eV (56%) in RPBE. Of 5 differences over 0.3 eV between those cases, r²SCAN+rVV10 had the right sign in 3, and was off by 0.45 eV (55%) on average. One reference was measured in supercritical CO₂, and one is our slope through two measured rates. No barrier of a metal precursor, or on a nitride, was checked. As a rough test of energies, one molecule's ligand exchanges in r²SCAN+rVV10 released this share of a whole cycle's measured heat, which includes the film's condensation: 72% for Al₂O₃. RPBE has no dispersion term, so can put a state that dispersion binds, as it does a large adsorbed molecule, far too high. The methods' agreement is therefore also counted without it."}, {"for": ["α-cristobalite SiO₂(101) with 4.9 single silanols per nm²"], "about": "Plane-wave PAW DFT on slabs in the DFT code, with no zero-point terms. A learned potential proposed the structures, r²SCAN+rVV10 converged them, and any other method is a single point on those. This sort of step missed our check against measurements. Against 4 measured apparent activation energies, of silanes with silica's OH and of water with Al–CH₃, with zero-point terms added, r²SCAN+rVV10 was off by 0.27 eV on average (31% of their mean size), and too low in 2. On the same structures the error was 0.26 eV (30%) in HSE06-D3(BJ), 0.28 eV (33%) in rev-vdW-DF2, 0.48 eV (56%) in RPBE. Of 5 differences over 0.3 eV between those cases, r²SCAN+rVV10 had the right sign in 3, and was off by 0.45 eV (55%) on average. One reference was measured in supercritical CO₂, and one is our slope through two measured rates. No barrier of a metal precursor, or on a nitride, was checked. As a rough test of energies, one molecule's ligand exchanges in r²SCAN+rVV10 released this share of a whole cycle's measured heat, which includes the film's condensation: 72% for Al₂O₃. RPBE has no dispersion term, so can put a state that dispersion binds, as it does a large adsorbed molecule, far too high. The methods' agreement is therefore also counted without it. A value “on a cluster” is a hybrid's on the slab, corrected to the named method on a cluster that is cut from it, and so isn't independent of that hybrid's."}], "members": [{"member": "amorphous InGaZnO₄ with 6.9 OH per nm²", "note": "It lies at whichever site of one amorphous patch its own search chose, so a difference from another member can be that of their sites.", "r²SCAN+rVV10": -0.93, "HSE06-D3(BJ)": -0.85, "rev-vdW-DF2": -0.81, "RPBE": -0.23, "ωB97M-V": -0.86}, {"member": "amorphous Ta₂O₅ with 4.7 OH per nm²", "note": "It lies at whichever site of one amorphous patch its own search chose, so a difference from another member can be that of their sites.", "r²SCAN+rVV10": -0.75, "HSE06-D3(BJ)": -0.75, "rev-vdW-DF2": -0.7, "RPBE": -0.28, "ωB97M-V": -0.63}, {"member": "hydroxylated hexagonal La₂O₃(0001), with 10.0 OH per nm²", "note": "In its adsorbed state a bond of the surface's own has already changed.", "r²SCAN+rVV10": -0.8, "HSE06-D3(BJ)": -0.76, "rev-vdW-DF2": -0.69, "RPBE": -0.12, "ωB97M-V": -0.7}, {"member": "hydroxylated monoclinic HfO₂(-111), with 2.3 terminal OH and 2.3 bridging OH per nm²", "note": "Its own record lists a doubt.", "r²SCAN+rVV10": -1.41, "HSE06-D3(BJ)": -1.32, "rev-vdW-DF2": -1.24, "RPBE": -0.69, "ωB97M-V": -1.4}, {"member": "hydroxylated α-Al₂O₃(0001), with 15.3 bridging OH per nm²", "r²SCAN+rVV10": -0.84, "HSE06-D3(BJ)": -0.78, "rev-vdW-DF2": -0.77, "RPBE": -0.23, "ωB97M-V": -0.78}, {"member": "α-cristobalite SiO₂(101) with 4.9 single silanols per nm²", "note": "Its own record lists a doubt.", "r²SCAN+rVV10": -0.93, "CCSD(T) on a cluster": -0.8, "HSE06-D3(BJ)": -0.89, "rev-vdW-DF2": -0.85, "RPBE": -0.47, "ωB97M-V": -0.8}], "agreement": {"margin": 0.03, "all methods but RPBE and CCSD(T) on a cluster": {"on_each_member's_sign": {"agree": 6, "disagree": 0}, "on_each_pair's_order": {"agree": 10, "disagree": 1, "too_close_to_tell": 4}}, "all methods": {"on_each_member's_sign": {"agree": 6, "disagree": 0}, "on_each_pair's_order": {"agree": 8, "disagree": 4, "too_close_to_tell": 3}}, "HSE06-D3(BJ) against r²SCAN+rVV10": {"on_each_member's_sign": {"agree": 6, "disagree": 0}, "on_each_pair's_order": {"agree": 11, "disagree": 0, "too_close_to_tell": 4}, "mean_difference": 0.0517, "mean_absolute_difference_as_percent_of_the_mean_size": 5.5, "mean_absolute_difference_in_changes_between_members_as_percent_of_their_mean_size": 15.6}, "rev-vdW-DF2 against r²SCAN+rVV10": {"on_each_member's_sign": {"agree": 6, "disagree": 0}, "on_each_pair's_order": {"agree": 13, "disagree": 0, "too_close_to_tell": 2}, "mean_difference": 0.1, "mean_absolute_difference_as_percent_of_the_mean_size": 10.6, "mean_absolute_difference_in_changes_between_members_as_percent_of_their_mean_size": 20.6}, "ωB97M-V against r²SCAN+rVV10": {"on_each_member's_sign": {"agree": 6, "disagree": 0}, "on_each_pair's_order": {"agree": 13, "disagree": 0, "too_close_to_tell": 2}, "mean_difference": 0.0817, "mean_absolute_difference_as_percent_of_the_mean_size": 8.7, "mean_absolute_difference_in_changes_between_members_as_percent_of_their_mean_size": 21.4}, "RPBE against r²SCAN+rVV10": {"on_each_member's_sign": {"agree": 6, "disagree": 0}, "on_each_pair's_order": {"agree": 10, "disagree": 3, "too_close_to_tell": 2}, "mean_difference": 0.607, "mean_absolute_difference_as_percent_of_the_mean_size": 64.3, "mean_absolute_difference_in_changes_between_members_as_percent_of_their_mean_size": 54.5}}}, {"quantity": "the reaction energy, in eV", "methods_and_checks": [{"for": ["amorphous InGaZnO₄ with 6.9 OH per nm²", "amorphous Ta₂O₅ with 4.7 OH per nm²", "hydroxylated hexagonal La₂O₃(0001), with 10.0 OH per nm²", "hydroxylated monoclinic HfO₂(-111), with 2.3 terminal OH and 2.3 bridging OH per nm²", "hydroxylated α-Al₂O₃(0001), with 15.3 bridging OH per nm²"], "about": "Plane-wave PAW DFT on slabs in the DFT code, with no zero-point terms. A learned potential proposed the structures, r²SCAN+rVV10 converged them, and any other method is a single point on those. This sort of step missed our check against measurements. Against 4 measured apparent activation energies, of silanes with silica's OH and of water with Al–CH₃, with zero-point terms added, r²SCAN+rVV10 was off by 0.27 eV on average (31% of their mean size), and too low in 2. On the same structures the error was 0.26 eV (30%) in HSE06-D3(BJ), 0.28 eV (33%) in rev-vdW-DF2, 0.48 eV (56%) in RPBE. Of 5 differences over 0.3 eV between those cases, r²SCAN+rVV10 had the right sign in 3, and was off by 0.45 eV (55%) on average. One reference was measured in supercritical CO₂, and one is our slope through two measured rates. No barrier of a metal precursor, or on a nitride, was checked. As a rough test of energies, one molecule's ligand exchanges in r²SCAN+rVV10 released this share of a whole cycle's measured heat, which includes the film's condensation: 72% for Al₂O₃. RPBE has no dispersion term, so can put a state that dispersion binds, as it does a large adsorbed molecule, far too high. The methods' agreement is therefore also counted without it."}, {"for": ["α-cristobalite SiO₂(101) with 4.9 single silanols per nm²"], "about": "Plane-wave PAW DFT on slabs in the DFT code, with no zero-point terms. A learned potential proposed the structures, r²SCAN+rVV10 converged them, and any other method is a single point on those. This sort of step missed our check against measurements. Against 4 measured apparent activation energies, of silanes with silica's OH and of water with Al–CH₃, with zero-point terms added, r²SCAN+rVV10 was off by 0.27 eV on average (31% of their mean size), and too low in 2. On the same structures the error was 0.26 eV (30%) in HSE06-D3(BJ), 0.28 eV (33%) in rev-vdW-DF2, 0.48 eV (56%) in RPBE. Of 5 differences over 0.3 eV between those cases, r²SCAN+rVV10 had the right sign in 3, and was off by 0.45 eV (55%) on average. One reference was measured in supercritical CO₂, and one is our slope through two measured rates. No barrier of a metal precursor, or on a nitride, was checked. As a rough test of energies, one molecule's ligand exchanges in r²SCAN+rVV10 released this share of a whole cycle's measured heat, which includes the film's condensation: 72% for Al₂O₃. RPBE has no dispersion term, so can put a state that dispersion binds, as it does a large adsorbed molecule, far too high. The methods' agreement is therefore also counted without it. A value “on a cluster” is a hybrid's on the slab, corrected to the named method on a cluster that is cut from it, and so isn't independent of that hybrid's."}], "members": [{"member": "amorphous InGaZnO₄ with 6.9 OH per nm²", "note": "It lies at whichever site of one amorphous patch its own search chose, so a difference from another member can be that of their sites.", "r²SCAN+rVV10": -1.45, "HSE06-D3(BJ)": -1.33, "rev-vdW-DF2": -1.37, "RPBE": -1.34, "ωB97M-V": -1.4}, {"member": "amorphous Ta₂O₅ with 4.7 OH per nm²", "note": "It lies at whichever site of one amorphous patch its own search chose, so a difference from another member can be that of their sites.", "r²SCAN+rVV10": -1.46, "HSE06-D3(BJ)": -1.32, "rev-vdW-DF2": -1.37, "RPBE": -1.38, "ωB97M-V": -1.39}, {"member": "hydroxylated hexagonal La₂O₃(0001), with 10.0 OH per nm²", "r²SCAN+rVV10": -1.62, "HSE06-D3(BJ)": -1.5, "rev-vdW-DF2": -1.56, "RPBE": -1.6, "ωB97M-V": -1.55}, {"member": "hydroxylated monoclinic HfO₂(-111), with 2.3 terminal OH and 2.3 bridging OH per nm²", "note": "Its own record lists a doubt.", "r²SCAN+rVV10": -1.45, "HSE06-D3(BJ)": -1.33, "rev-vdW-DF2": -1.34, "RPBE": -1.19, "ωB97M-V": -1.4}, {"member": "hydroxylated α-Al₂O₃(0001), with 15.3 bridging OH per nm²", "r²SCAN+rVV10": -1.8, "HSE06-D3(BJ)": -1.63, "rev-vdW-DF2": -1.66, "RPBE": -1.45, "ωB97M-V": -1.72}, {"member": "α-cristobalite SiO₂(101) with 4.9 single silanols per nm²", "note": "Its own record lists a doubt.", "r²SCAN+rVV10": -1.49, "CCSD(T) on a cluster": -1.47, "HSE06-D3(BJ)": -1.37, "rev-vdW-DF2": -1.4, "RPBE": -1.38, "ωB97M-V": -1.43}], "agreement": {"margin": 0.03, "all methods but RPBE and CCSD(T) on a cluster": {"on_each_member's_sign": {"agree": 6, "disagree": 0}, "on_each_pair's_order": {"agree": 9, "disagree": 0, "too_close_to_tell": 6}}, "all methods": {"on_each_member's_sign": {"agree": 6, "disagree": 0}, "on_each_pair's_order": {"agree": 8, "disagree": 1, "too_close_to_tell": 6}}, "HSE06-D3(BJ) against r²SCAN+rVV10": {"on_each_member's_sign": {"agree": 6, "disagree": 0}, "on_each_pair's_order": {"agree": 11, "disagree": 0, "too_close_to_tell": 4}, "mean_difference": 0.132, "mean_absolute_difference_as_percent_of_the_mean_size": 8.5, "mean_absolute_difference_in_changes_between_members_as_percent_of_their_mean_size": 13.5}, "rev-vdW-DF2 against r²SCAN+rVV10": {"on_each_member's_sign": {"agree": 6, "disagree": 0}, "on_each_pair's_order": {"agree": 10, "disagree": 0, "too_close_to_tell": 5}, "mean_difference": 0.095, "mean_absolute_difference_as_percent_of_the_mean_size": 6.1, "mean_absolute_difference_in_changes_between_members_as_percent_of_their_mean_size": 21.4}, "ωB97M-V against r²SCAN+rVV10": {"on_each_member's_sign": {"agree": 6, "disagree": 0}, "on_each_pair's_order": {"agree": 9, "disagree": 0, "too_close_to_tell": 6}, "mean_difference": 0.0633, "mean_absolute_difference_as_percent_of_the_mean_size": 4.1, "mean_absolute_difference_in_changes_between_members_as_percent_of_their_mean_size": 9.6}, "RPBE against r²SCAN+rVV10": {"on_each_member's_sign": {"agree": 6, "disagree": 0}, "on_each_pair's_order": {"agree": 10, "disagree": 1, "too_close_to_tell": 4}, "mean_difference": 0.155, "mean_absolute_difference_as_percent_of_the_mean_size": 10.0, "mean_absolute_difference_in_changes_between_members_as_percent_of_their_mean_size": 95.6}}}]}